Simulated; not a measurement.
{"formula": "ZnGeO3", "space_group": "Amm2", "property": "effective masses", "method": {"name": "r²SCAN without spin–orbit coupling or phonons, as the bare bands' conductivity masses, averaged over each edge's carriers at 300 K", "program": "The DFT code and BoltzTraP2 26.3.1", "known_error": "In our tests against HSE06 with spin–orbit coupling, r²SCAN's mean masses were 8% off for the electrons of 12 semiconductors and 13% off for the holes of nine, which were mostly too light."}, "notes": ["A carrier's mass is the harmonic mean over directions.", "The distance to the next band is the least at one k-point, among the states within 0.1 eV of the edge.", "Values are capped at 50 mₑ. A heavier mass is only rough, and the interpolation's noise can make it far too light.", "The remaining notes are on the crystal's structure and ground state.", "The gap of an oxide of Zn, Cd, In or tetravalent Sn in r²SCAN is often half the real one."], "values": {"electron_mass_mₑ": 0.34, "electron_masses_by_direction_mₑ": {"along a": 0.29, "along b": 0.37, "along c": 0.38}, "electron_density_of_states_mass_mₑ": 0.34, "effective_density_of_conduction_states_at_300_K_per_cm3": 4.9e+18, "conduction_bottom_at": "Γ", "distance_to_the_next_conduction_band_eV": 3.08, "hole_mass_mₑ": 1.8, "hole_masses_by_direction_mₑ": {"along a": 0.77, "along b": 2.6, "along c": "over 50"}, "hole_density_of_states_mass_mₑ": 5.4, "effective_density_of_valence_states_at_300_K_per_cm3": 3.1e+20, "valence_top_at": "Γ", "distance_to_the_next_valence_band_eV": 0.89}, "structure": {"cell": {"a": 3.005, "b": 5.567, "c": 8.483}, "sites": [["Zn", "2a", 0, 0, 0], ["Ge", "2b", 0.5, 0, 0.3674], ["O", "2a", 0, 0, 0.2485], ["O", "4e", 0.5, 0.2358, 0.9731]], "relaxed_in": "r²SCAN", "starting_structure": "a calculated one from the Alexandria database"}, "ground_state": {"method": "r²SCAN", "program": "dft", "energy_above_hull_meV_per_atom": 87, "magnetic_order": "none"}, "notes_on_the_results": {"notes": ["Holes, whose edge lies at Γ: 0.77 mₑ along a, 2.60 along b and 3500 along c, with a harmonic mean of 1.78. Their density-of-states mass, with all bands and valleys, is 5.40 mₑ. At the edge's own wavevector, the next band lies 0.99 eV lower. Among the states within 0.1 eV of the edge, that vertical distance falls to about 0.89 eV.", "The remaining notes are on the crystal's structure and ground state.", "Another structure of this formula, one from the Materials Project in space group R-3, lies 71 meV per atom below the crystal."]}, "run_times": {"this_property": ["r²SCAN single point with band energies, 6 runs (5 atoms, 120 k-points): from 6 s (bands at 1 k-point) to 19 s (bands at 248 k-points) on 4 vCPUs (AMD EPYC), summing to 74 s.", "BoltzTraP2, band interpolation and Boltzmann transport (5 atoms, 2 bands, 592 irreducible k-points): 10 s on 4 vCPUs (AMD EPYC).", "Together these used 5.6 vCPU-minutes."]}}